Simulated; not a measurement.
{"material": "amorphous Zn₇₁Mg₂₉ oxide", "family": "amorphous oxide semiconductors", "design": {"base": "Zn", "second": "Mg", "second_percent": 29, "third": null, "third_percent": 0, "fourth": null, "fourth_percent": 0}, "nominal_atomic_percent": {"Mg": 14.5, "O": 50.0, "Zn": 35.5}, "method": "One cell of this glass, which learned potentials quenched from the melt and DFT then relaxed. One cell's values scatter about the glass's. Springs kept the hot anions from pairing. So fast a quench leaves more disorder than a real glass has, and the composition may really crystallise or unmix. VASP then calculated the cells in r²SCAN+rVV10 at one k-point, without spin. A cell counts as relaxed if no force is over 0.15 eV/Å. A learned potential proposes how the ions follow a strain or a field, and directions in which it slides are pinned. That can leave one cell's modulus a fifth too high. The moduli are Voigt's averages, an upper bound. Neighbours are counted within 1.32 times the cation's usual distance to its three nearest anions, and their means are over the cations. The mean bond length averages each kind of bond's median. The formation energy is from the elements' crystals and molecules, whose runs had their own cutoff and k-meshes, with no correction. The electrons' responses are plain r²SCAN's. ε∞ is from our DFT code, by perturbation theory on a 3×3×3 mesh, with the cells as VASP had relaxed them. The ions' part of κ is VASP's, with Born charges from a finite field at one k-point. The spectrum is VASP's, of independent electrons on a 3×3×3 mesh, with the empty bands raised by HSE06's shift. Tauc's line is fitted where α is 30,000 to 200,000 per cm, and no gap is given where it ends well below the cells' lowest transitions. The index is at 633 nm, from our DFT code's ε∞, with that spectrum's dispersion.", "check_against_measurements": {"summary": "Against measurements on dense films and bulk glasses of oxides and oxynitrides, this method's mean error, and its root-mean-square error in a change, were: density 1% low and 5% (45 cases); Young's modulus 18% low and 21% (29 cases); index 1% high and 3% (34 cases); dielectric constant κ 3% low and 37% (76 cases); Tauc gap 13% low and 23% (31 cases, and 1 with no value). Over amorphous materials of all sorts, they were 1% high and 2% for 50 bond lengths, and 1% high and 13% for 53 coordination numbers. No formation energy or thermal conductivity was compared. Those cases had ε∞ from VASP's finite field at one k-point, so the index and κ with our DFT code's ε∞ haven't been compared with measurements.", "properties": {"density": {"bar": "met", "least_change_taken_as_resolved": "12%"}, "Young's modulus": {"bar": "missed, with an error in a change of 21% (23% among films), against a bar of 11% and 64% for predicting no change", "least_change_taken_as_resolved": "26%"}, "refractive index": {"bar": "missed, with an error in a change of 4.1% among films, against a bar of 3.5% and 19% for predicting no change", "least_change_taken_as_resolved": "7%"}, "dielectric constant κ": {"bar": "missed, with an error in a change of 37% (45% among films), against a bar of 15% and 90% for predicting no change", "least_change_taken_as_resolved": "57%"}, "mean bond length": {"bar": "missed, with an error in a change of 2.7% among films, against a bar of 2% and 22% for predicting no change", "least_change_taken_as_resolved": "4%"}, "mean coordination number": {"bar": "missed, with an error in a change of 13% (15% among films), against a bar of 10% and 69% for predicting no change", "least_change_taken_as_resolved": "17%"}}}, "atoms_in_the_cell": {"Mg": 15, "O": 51, "Zn": 36}, "density_g_per_cm3": 4.606, "youngs_modulus_gpa": 87.109, "mean_coordination": 4.0, "mean_bond_length_angstrom": 1.977, "formation_energy_ev_per_atom": -1.884, "static_dielectric_constant": 10.334, "refractive_index": 1.976, "bulk_modulus_gpa": 86.02, "shear_modulus_gpa": 32.718, "electronic_dielectric_constant": 3.712, "hse06_gap_between_levels_at_gamma_ev": 2.923, "failures": [], "structure_from_the_learned_potential": {"cubic_cell_side_angstrom": 10.888, "positions_angstrom": {"Mg": [[8.051, 3.623, 4.387], [3.482, 8.033, 9.191], [10.4, 5.55, 0.748], [10.876, 3.051, 5.343], [6.961, 6.923, 4.624], [6.448, 0.763, 3.646], [1.6, 7.369, 5.896], [1.674, 7.304, 1.541], [9.165, 8.321, 10.448], [10.721, 9.605, 5.644], [2.226, 0.772, 5.631], [8.565, 5.087, 9.726], [5.405, 0.892, 6.926], [9.822, 8.27, 2.724], [8.298, 1.402, 6.425]], "O": [[3.193, 6.325, 2.374], [10.026, 8.362, 8.716], [2.099, 4.501, 8.412], [0.77, 1.181, 0.85], [4.834, 2.815, 7.174], [2.696, 5.744, 5.37], [2.367, 3.688, 0.536], [9.335, 1.954, 4.665], [2.229, 9.17, 1.623], [10.575, 9.806, 3.728], [1.898, 2.642, 6.022], [6.478, 5.042, 4.573], [0.937, 10.737, 6.877], [9.01, 4.513, 2.168], [3.897, 3.308, 3.406], [6.988, 1.087, 8.16], [7.905, 7.607, 3.012], [1.06, 6.547, 10.685], [9.65, 4.643, 5.066], [3.853, 0.931, 0.966], [0.033, 6.671, 2.393], [10.078, 0.743, 9.297], [10.29, 2.929, 7.285], [2.286, 7.408, 7.754], [3.766, 10.804, 6.537], [5.18, 8.69, 8.543], [7.46, 3.257, 6.434], [2.025, 0.818, 3.693], [6.676, 0.329, 5.535], [2.06, 9.396, 9.648], [4.011, 6.398, 10.209], [2.492, 8.652, 4.659], [7.563, 7.738, 6.375], [5.992, 5.386, 1.591], [8.734, 6.536, 0.111], [2.28, 1.493, 8.885], [5.209, 7.874, 5.012], [10.194, 4.038, 10.291], [10.65, 7.723, 5.79], [8.533, 1.588, 0.464], [9.156, 10.468, 6.471], [6.841, 2.596, 3.109], [6.839, 4.311, 9.517], [5.376, 8.626, 1.005], [5.098, 5.755, 7.431], [1.015, 3.722, 3.442], [7.793, 9.766, 10.445], [7.824, 10.548, 2.766], [10.181, 9.274, 0.951], [9.503, 5.632, 8.109], [4.807, 10.604, 3.331]], "Zn": [[10.151, 10.14, 8.125], [9.347, 0.337, 3.822], [1.626, 9.812, 3.336], [2.544, 10.502, 8.125], [10.345, 2.18, 10.695], [8.097, 0.669, 9.598], [4.004, 9.99, 1.489], [3.655, 7.003, 4.15], [3.75, 1.426, 2.822], [4.719, 6.714, 1.157], [1.031, 2.051, 2.512], [1.03, 10.124, 0.338], [0.896, 7.714, 9.119], [7.771, 6.036, 1.746], [8.918, 4.4, 6.833], [6.721, 8.996, 2.35], [0.157, 4.355, 8.524], [6.564, 2.942, 8.298], [4.24, 9.629, 4.976], [0.496, 1.56, 8.009], [5.712, 4.315, 6.173], [5.402, 5.446, 9.386], [2.99, 2.883, 7.699], [5.651, 7.601, 7.008], [8.06, 2.936, 1.665], [2.584, 1.856, 10.791], [2.72, 4.419, 2.221], [8.85, 10.664, 1.094], [7.501, 9.59, 6.047], [2.395, 5.171, 10.245], [2.628, 3.912, 4.791], [9.39, 7.279, 7.101], [3.148, 5.71, 7.294], [10.478, 5.229, 3.511], [5.612, 4.161, 3.004], [6.115, 9.075, 10.08]]}}, "structure_relaxed_by_dft": {"cubic_cell_side_angstrom": 10.841, "positions_angstrom": {"Mg": [[8.027, 3.642, 4.326], [3.466, 7.996, 9.156], [10.332, 5.536, 0.78], [10.815, 3.075, 5.34], [6.953, 6.906, 4.619], [6.472, 0.778, 3.631], [1.609, 7.334, 5.858], [1.651, 7.282, 1.54], [9.094, 8.279, 10.388], [10.667, 9.56, 5.611], [2.225, 0.77, 5.595], [8.523, 5.041, 9.709], [5.385, 0.88, 6.9], [9.735, 8.275, 2.712], [8.271, 1.415, 6.392]], "O": [[3.164, 6.293, 2.362], [9.978, 8.306, 8.675], [2.078, 4.469, 8.38], [0.787, 1.165, 0.879], [4.801, 2.799, 7.123], [2.704, 5.709, 5.35], [2.366, 3.644, 0.552], [9.29, 1.984, 4.641], [2.212, 9.13, 1.588], [10.557, 9.786, 3.703], [1.853, 2.618, 6.012], [6.452, 5.041, 4.527], [0.943, 10.682, 6.824], [8.945, 4.517, 2.21], [3.886, 3.271, 3.4], [6.97, 1.079, 8.102], [7.819, 7.624, 3.004], [1.041, 6.504, 10.662], [9.598, 4.661, 5.081], [3.933, 0.924, 0.903], [0.014, 6.678, 2.4], [10.083, 0.714, 9.293], [10.198, 2.896, 7.27], [2.279, 7.368, 7.714], [3.759, 10.756, 6.485], [5.134, 8.692, 8.48], [7.401, 3.243, 6.378], [2.111, 0.808, 3.653], [6.64, 0.332, 5.508], [2.056, 9.344, 9.603], [3.974, 6.363, 10.154], [2.502, 8.608, 4.634], [7.531, 7.704, 6.374], [5.953, 5.334, 1.517], [8.678, 6.502, 0.117], [2.273, 1.456, 8.85], [5.21, 7.836, 4.97], [10.158, 4.023, 10.283], [10.604, 7.671, 5.73], [8.498, 1.595, 0.453], [9.121, 10.435, 6.446], [6.805, 2.598, 3.08], [6.808, 4.244, 9.523], [5.353, 8.569, 0.978], [5.099, 5.713, 7.431], [1.002, 3.719, 3.452], [7.763, 9.739, 10.356], [7.827, 10.503, 2.773], [10.117, 9.216, 0.935], [9.456, 5.596, 8.099], [4.902, 10.461, 3.246]], "Zn": [[10.111, 10.083, 8.099], [9.353, 0.379, 3.778], [1.64, 9.765, 3.304], [2.546, 10.424, 8.07], [10.329, 2.171, 10.67], [8.079, 0.7, 9.545], [3.971, 9.925, 1.401], [3.661, 6.964, 4.123], [3.809, 1.407, 2.755], [4.687, 6.689, 1.149], [1.041, 2.037, 2.536], [0.981, 10.074, 0.308], [0.886, 7.651, 9.082], [7.705, 6.053, 1.757], [8.833, 4.384, 6.825], [6.544, 9.036, 2.473], [0.149, 4.327, 8.497], [6.511, 2.928, 8.257], [4.248, 9.587, 4.939], [0.493, 1.539, 7.96], [5.682, 4.307, 6.125], [5.382, 5.388, 9.402], [2.97, 2.857, 7.683], [5.618, 7.56, 6.983], [7.994, 2.963, 1.61], [2.576, 1.819, 10.749], [2.68, 4.4, 2.236], [8.774, 10.611, 1.078], [7.463, 9.559, 6.059], [2.371, 5.129, 10.215], [2.635, 3.872, 4.794], [9.355, 7.231, 7.065], [3.154, 5.671, 7.278], [10.429, 5.265, 3.545], [5.571, 4.155, 2.967], [6.077, 9.061, 10.025]]}}, "run_times": ["r²SCAN response to a field in our DFT code, 4 runs (98 to 102 atoms): 24 to 31 s each on one H100."]}